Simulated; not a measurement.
{"formula": "Ba2BiBr", "space_group": "R-3m", "property": "spin–orbit splittings at the band edges", "method": {"name": "r²SCAN with spin–orbit coupling", "program": "dft", "known_error": "In our tests on 11 semiconductors with no atom heavier than tellurium, r²SCAN's split-off energies were typically 5% under the measured ones (in Carrier and Wei, arXiv:cond-mat/0403409), while its gaps are usually too narrow, and its spin splittings have had only one test against measurement (Sakano et al., arXiv:1205.3005)."}, "notes": ["The bands, and so the gap, were made self-consistent with spin–orbit coupling, with no atom moved.", "The crystal has an inversion, which with time reversal keeps every level twofold, so no band's spins are split.", "Coordinates of k are in the reciprocal axes of the conventional cell.", "The remaining notes are on the crystal's structure and ground state.", "Without spin–orbit coupling, the gap in r²SCAN+rVV10 of a compound of Pb, Bi or Po can be far wider than the real one, as it is in PbTe and Bi₂Te₃.", "With spin–orbit coupling a gap in r²SCAN+rVV10 is usually too narrow, so it needn't be nearer the real one than the gap without."], "caution": "Some of these results are doubtful; see the notes after them.", "values": {"r²SCAN_gap_without_the_coupling_eV": 1.03, "r²SCAN_gap_with_the_coupling_eV": 0.59, "valence_top_at": "Γ", "conduction_bottom_at": "zone-boundary point k = (0, 0.5, 1)", "valence_spin_splitting_meV": 0, "valence_spin_splitting_coefficient_α_eV_Å": 0, "conduction_spin_splitting_meV": 0, "conduction_spin_splitting_coefficient_α_eV_Å": 0}, "structure": {"cell": {"a": 5.061, "c": 22.89}, "sites": [["Ba", "6c", 0, 0, 0.2531], ["Bi", "3a", 0, 0, 0], ["Br", "3b", 0, 0, 0.5]], "relaxed_in": "r²SCAN+rVV10", "starting_structure": "a calculated one, made by putting other elements into a structure from the Materials Project or the Crystallography Open Database and relaxing it with the learned potential PET-OMat"}, "ground_state": {"method": "r²SCAN+rVV10", "program": "dft", "energy_above_hull_meV_per_atom": 50, "magnetic_order": "none"}, "notes_on_the_results": {"notes": ["In so narrow a gap the coupling may have inverted the bands, which this calculation doesn't check.", "Without the coupling, the valence edge at Γ has three levels within 738 meV. With it, the second pair of levels there lies 500 meV lower than the first, and the third 1.81 eV lower. The closest fit to one threefold level has a split-off energy of 1.42 eV. That doesn't count as a value, since levels so far apart may be unrelated, and fit by chance.", "Without the coupling, the conduction edge isn't a threefold level that lies clear of the other bands, so it gets no split-off energy."]}, "run_times": {"this_property": ["r²SCAN single point, 2 runs (4 atoms): 5 s (64 k-points) and 8 s (256 k-points) on 4 vCPUs (Intel Xeon).", "r²SCAN single point with band energies, 2 runs (4 atoms, 64 k-points): 6 s (bands at 8 k-points) and 8 s (bands at 50 k-points) on 4 vCPUs (Intel Xeon).", "r²SCAN+SOC single point with band energies (4 atoms, 64 k-points, with a search for the band edges over many further k-points): 8 s on 16 vCPUs (Intel Xeon).", "Together these used 3.9 vCPU-minutes."]}}